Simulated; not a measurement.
{"formula": "PuHBr4", "space_group": "P-1", "property": "magnetic ground state among collinear orders", "method": {"name": "r²SCAN+rVV10", "program": "dft", "known_error": "On compounds of Ce, Yb and the actinides in our tests, it told rightly whether a magnet has a net moment or is an antiferromagnet in 29 of 41, and gave moments to 30 of 43 that have no magnetic order."}, "notes": ["The moments are spins alone, and a site's is that within a sphere whose radius is about 0.4 of its atom's shortest bond.", "A label such as Br2 counts that element's sites, in the structure's order.", "The values with spin–orbit coupling rest on a further run, with no atom moved and the spins started along c. All the others leave it out. A small change in an actinide's spin doesn't show that the coupling matters little.", "A partly filled 5f shell has several states in r²SCAN, and a calculation can end in one that is up to 0.1 eV per atom above the lowest, with another gap and another ranking of the magnetic orders. An order of the 5f electrons can distort a crystal far more here than it really does: in our tests it strained a cubic one by 3.5%.", "The moments on plutonium are the spins alone, without the orbital moment, which opposes the spin and is usually as large or larger. The real moments on plutonium, and their order, may be quite different, or they may vanish. With five 5f electrons plutonium's real moment is about 1 μB at most, and with six it is zero, so a larger spin here doesn't mean a larger real moment.", "r²SCAN puts the filled 5f levels of plutonium too high and the empty ones too low, so the real gap may be much wider than r²SCAN's, as it was by 1.5 to 2 eV in our tests of three dioxides.", "With spin–orbit coupling a gap in r²SCAN+rVV10 is usually too narrow, so it needn't be nearer the real one than the gap without."], "caution": "Some of these results are doubtful; see the notes after them.", "values": {"magnetic_order": "ferromagnetic", "kind_of_order_is_decided_in_this_method": false, "net_moment_μB_per_formula_unit": 5.0, "magnetisation_T": 0.32, "site_moments_μB": {"Pu": 4.79, "Br2": -0.04, "Br1": -0.04}, "with_spin_orbit": {"sizes_of_spin_moments_μB": {"Pu": 4.62}, "net_spin_moment_μB_per_formula_unit": 4.85}, "without_it_on_the_same_k_points": {"sizes_of_spin_moments_μB": {"Pu": 4.79}, "net_spin_moment_μB_per_formula_unit": 5.0}}, "structure": {"cell": {"a": 6.274, "b": 7.352, "c": 7.966, "alpha": 92.28, "beta": 90.85, "gamma": 95.19}, "sites": [["Pu", "2i", 0.0067, 0.2451, 0.364], ["H", "2i", 0.4844, 0.7387, 0.8777], ["Br", "2i", 0.2464, 0.5946, 0.3787], ["Br", "2i", 0.2507, 0.0942, 0.6263], ["Br", "2i", 0.2714, 0.5971, 0.8832], ["Br", "2i", 0.2767, 0.1038, 0.1166]], "relaxed_in": "r²SCAN+rVV10", "starting_structure": "a calculated one from the Alexandria database"}, "ground_state": {"method": "r²SCAN+rVV10", "program": "dft", "energy_above_hull_meV_per_atom": 57}, "notes_on_the_results": {"notes": ["By their coarse meshes of k-points, the list's energies can be several meV off.", "The runs in the list of orders had another structure, spin state or filling of the orbitals than the ground state, so their energies don't measure the coupling of its spins.", "The crystal's relaxation began in space group C2/c with 12 atoms in the primitive cell, and didn't keep that symmetry.", "The magnetic order is undecided, since the lowest states are too close to rank with confidence. One of them has opposed spins and no net moment, and the values are for another.", "This is the lowest state found from 22 collinear starts. The list's distances and energies, per Pu, are from rougher runs with fewer k-points, on one structure from earlier in the search, far from the final one. With the two compared states relaxed and with the full k-points, the best other state (spins opposed in half of the pairs at 4.36 Å, all at 6.27 Å and all at 7.78 Å) lies within 0.1 meV per Pu of it. The gap depends on the order: in r²SCAN+rVV10 and on the same k-points, another state, with opposed spins and no net moment, has a gap that is 0.13 eV wider. In the rougher runs, an opposed order at −2.9 meV per Pu has a gap in r²SCAN+rVV10 that is 0.24 eV wider than parallel spins'. The list leaves out further states, from −0.5 up.", "Parallel spins gain 204 meV per Pu by a distortion that changes the crystal's symmetry, to which an opposed order led, and the comparison allows for that. Much of that gain may come from another filling of the f orbitals, and not from the atoms' moves."]}}